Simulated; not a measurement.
{"formula": "Pd3Cu", "space_group": "P6_3/mmc", "property": "magnetic ground state among collinear orders", "method": {"name": "r²SCAN", "program": "dft", "known_error": "On metals with no moment on V to Ni or in an f shell in our tests, it told rightly whether a magnet has a net moment or is an antiferromagnet in 4 of 7, gave moments to 7 of 18 that have no magnetic order, and made weak magnets' moments several times too large. Its competing phases and elements may have used any of our builds. Put on one zero, their energies agreed within 0.13 meV per atom in nine of ten, but about one magnetic run in fifty ended in another state."}, "notes": ["The moments are spins alone, and a site's is that within a sphere whose radius is about 0.4 of its atom's shortest bond."], "caution": "Some of these results are doubtful; see the notes after them.", "values": {"magnetic_order": "ferromagnetic", "kind_of_order_is_decided_in_this_method": false, "net_moment_μB_per_formula_unit": 0.4, "magnetisation_T": 0.082, "site_moments_μB": {"Pd": 0.14}, "spin_polarisation_at_fermi_level_percent": -2, "list_of_orders": [{"order": "parallel spins", "energy_meV_per_magnetic_atom": -0.7}, {"order": "no moments", "energy_meV_per_magnetic_atom": 0}]}, "structure": {"cell": {"a": 5.399, "c": 4.487}, "sites": [["Pd", "6h", 0.8317, 0.6634, 0.25], ["Cu", "2c", "1/3", "2/3", 0.25]], "relaxed_in": "r²SCAN", "starting_structure": "a calculated one from the Alexandria database"}, "ground_state": {"method": "r²SCAN", "program": "dft", "energy_above_hull_meV_per_atom": 20}, "notes_on_the_results": {"notes": ["By their coarse meshes of k-points, the list's energies can be several meV off.", "The polarisation is averaged over about 0.1 eV, and is negative since it favours the minority spin.", "Another structure of this formula, one built by analogy with a form of Pd₃Au, in space group Pm-3m, lies 19 meV per atom below the crystal.", "The magnetic order is undecided, since the lowest states are too close to rank with confidence. One of them has no moments, and the values are for another. DFT often gives a metal weak moments that the real one lacks, so this one's may not be real.", "This is the lowest state found from 11 collinear starts. The list's distances and energies, per Pd, are from rougher runs with fewer k-points, on the structure relaxed from parallel spins. With the full k-points, and relaxed only where that promised a gain, the best other state lies 0.3 meV per Pd higher."]}}